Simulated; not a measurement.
{"material": "amorphous SiO₂/largely crystalline HfO₂ with an oxide layer of 75% Ta and 25% Sc", "family": "dipole layers between amorphous silica and largely crystalline hafnia", "design": {"dopant": "Sc", "codopant": "Ta", "share": 75}, "added_cations_1e14_per_cm2": {"Sc": 1.81, "Ta": 5.44}, "method": "Learned potentials made this structure. NEP89 quenched the two films, and PET-MAD relaxed them, and then, with every mass set to 25 u, melted the middle of the stack at 5000 K, held it at 3200 K for 4.5 ps, cooled it to 1400 K in 9 ps and then to 100 K, and relaxed it. r²SCAN at 500 eV (PAW, Γ point, dipole correction) then relaxed it for up to 12 steps, towards 0.12 eV/Å. Atoms tagged 0 stayed where the potentials put them, and those tagged 2 moved as one body. The undoped stacks' and crystalline oxides' values were calculated beforehand in the DFT code, with the same PAW files. A threshold shift is the vacuum step of a blank, which is the same stack with a layer of HfO₂, less this stack's.", "check_against_measurements": "This method missed its check: for six elements, differences between mean shifts were 0.32 V off, where 0.25 was allowed and predicting no change gives 0.44. That supports a large change's direction, and not its size. The other quantities are unchecked. Measured with Sc alone, in other stacks: −0.05 V for a whole film of its oxide, with fixed charge taken out (Adachi et al., ECS Transactions 11(4), 157, 2007).", "limits": "There is no silicon channel, gate metal or fixed charge, and the layer was put at the interface by hand. The potentials have no explicit long-range electrostatics. PET-MAD's energies favour large dipoles more than r²SCAN's do, so it probably exaggerates differences between layers. The slab's free faces can set its gap. The melt's height is fixed by an assumed volume for each oxide, which the added thickness mostly repeats.", "note": "This is one small glass. Its step scatters from glass to glass by 0.6 to 1.2 V, depending on the layer, so only the mean of many is a prediction. A state's shares are as the DFT code divides it among the atoms, and another division would give other shares.", "zero_of_the_shifts": "The blank only adds HfO₂ to HfO₂, which should shift nothing, yet its vacuum step lies 0.26 ± 0.05 V from that of the stack with no layer, for an unknown cause. So the zero of these shifts is unsure by about that much, and those from the blank were mostly more negative than the measured ones. This layer's mean shift is negative from the blank and positive from the stack with no layer, so the calculation doesn't show which way it moves a threshold.", "threshold_shift_of_all_cells_V": {"mean": -0.075, "standard_error": 0.071, "cells": 124, "mean_from_the_stack_with_no_layer": 0.193}, "r2SCAN": {"vacuum_step_hafnia_less_silica_eV": -1.851, "slab_gap_eV": 3.688, "highest_filled_state_shares": {"O": 0.94, "Si": 0.04, "Hf": 0.0, "Sc": 0.02, "Ta": 0.0}, "lowest_empty_state_shares": {"O": 0.33, "Si": 0.0, "Hf": 0.03, "Sc": 0.01, "Ta": 0.62}, "threshold_shift_V": 0.171, "largest_force_left_eV_per_angstrom": 0.114, "dopants": {"Sc": {"effective_coordination_number": 4.21, "oxygen_bond_angstrom": 2.007, "share_of_its_oxygens_on_Si": 0.56, "share_of_its_oxygens_on_Hf": 0.33}, "Ta": {"effective_coordination_number": 4.55, "oxygen_bond_angstrom": 1.914, "share_of_its_oxygens_on_Si": 0.39, "share_of_its_oxygens_on_Hf": 0.39}}, "Si_O_Si_bridges": 41, "oxygens_on_one_Si": 14, "O_O_bonds": 0}, "structure_from_the_learned_potentials": {"cell_angstrom": [10.5, 10.5, 30.0], "elements": "O O Si O O Si O Si Si O O O Si O O O O O O O O O O Si O O O O O Si Si O Si Si O O O O Si O O O O Si Si O Si Si Si O O Si Si O Si O O O Si O O O Si O Si O O Si O O O Si O O Hf O O O Hf O Hf O O O O O O Hf O O Hf O O O O O Hf O Hf O Hf O Hf O Hf Hf O Hf Hf Hf O Hf O O Hf O O Hf O Hf O Hf O O O O O O O O Hf Hf O Hf O O O O Hf O Hf O O O O O Sc O O O Ta O Ta O O Ta O O O Sc O O O O Ta Ta O O O Ta", "tags": "10111001000001111011110001100110010111100010001010000010110100100001101012122121121112211211112112221122221222212121212211221221111211122221121211111111111111111111111111", "positions_angstrom": [[6.407, 6.633, 11.015], [4.267, 9.809, 8.938], [3.04, 1.166, 11.806], [0.33, 3.252, 13.646], [0.214, 2.648, 11.066], [1.011, 0.326, 6.891], [6.202, 9.382, 7.018], [8.901, 9.796, 12.153], [4.406, 6.244, 7.36], [1.91, 1.123, 5.79], [3.037, 5.492, 7.751], [6.726, 3.792, 5.33], [10.164, 8.204, 6.778], [1.212, 6.566, 10.048], [8.752, 2.422, 14.955], [2.363, 0.071, 12.707], [8.394, 2.548, 12.08], [7.624, 4.59, 7.748], [2.247, 8.938, 10.414], [4.213, 1.476, 14.699], [4.644, 1.493, 12.01], [2.759, 1.028, 10.235], [8.337, 10.475, 8.009], [10.288, 6.881, 9.32], [7.386, 8.302, 9.057], [2.022, 4.094, 9.523], [7.674, 8.851, 11.632], [5.408, 3.419, 7.612], [9.9, 5.67, 8.314], [2.299, 8.351, 15.086], [4.25, 0.172, 15.666], [10.489, 1.35, 7.597], [3.357, 1.663, 6.316], [2.201, 5.369, 10.525], [8.288, 2.269, 6.677], [1.497, 4.896, 11.919], [3.794, 5.728, 10.713], [2.576, 2.663, 12.369], [7.604, 7.661, 10.534], [9.252, 4.658, 5.826], [2.946, 2.609, 7.598], [0.332, 9.541, 6.165], [5.599, 9.818, 15.666], [2.288, 4.052, 7.926], [7.985, 3.82, 6.358], [8.599, 2.178, 9.312], [9.259, 1.955, 10.817], [4.647, 9.438, 7.397], [2.753, 10.088, 9.467], [0.233, 6.815, 6.144], [1.908, 10.267, 8.116], [6.268, 4.406, 8.602], [8.918, 1.454, 7.915], [4.84, 5.424, 5.994], [1.099, 3.369, 12.229], [10.433, 8.205, 8.393], [4.134, 1.056, 17.076], [6.144, 4.139, 10.169], [7.622, 9.087, 7.672], [9.081, 6.953, 10.414], [4.16, 0.255, 6.544], [5.475, 5.844, 8.568], [8.074, 1.864, 13.523], [4.175, 7.852, 7.15], [10.364, 5.351, 6.782], [8.543, 8.26, 6.619], [1.026, 4.237, 6.925], [5.379, 5.359, 11.026], [7.386, 0.745, 16.837], [4.233, 2.712, 5.4], [9.324, 0.355, 10.969], [5.255, 3.833, 6.016], [8.108, 4.112, 20.695], [6.667, 0.705, 24.609], [6.89, 2.441, 20.526], [6.67, 4.204, 24.619], [1.416, 0.702, 24.61], [8.153, 0.697, 20.519], [2.712, 9.445, 24.241], [8.145, 8.687, 15.946], [7.008, 5.903, 20.526], [9.437, 2.452, 22.85], [5.577, 0.71, 21.003], [3.524, 4.44, 17.3], [2.847, 7.693, 20.836], [9.109, 7.704, 24.662], [6.715, 5.951, 22.658], [4.248, 4.222, 19.367], [5.483, 2.55, 19.105], [6.712, 9.454, 22.652], [1.708, 5.96, 20.6], [0.348, 0.75, 20.992], [3.034, 6.117, 18.976], [5.945, 10.068, 18.82], [6.716, 2.461, 22.656], [8.431, 5.914, 18.987], [9.544, 4.156, 19.225], [1.464, 5.948, 22.658], [2.714, 2.448, 24.243], [6.668, 7.706, 24.611], [6.999, 9.5, 20.507], [0.214, 2.405, 19.069], [7.963, 9.451, 24.236], [4.184, 9.447, 22.85], [0.05, 0.702, 23.136], [7.964, 2.45, 24.24], [0.816, 5.056, 15.736], [7.964, 5.951, 24.243], [2.713, 5.946, 24.245], [0.049, 7.701, 23.137], [3.857, 7.698, 24.668], [4.255, 0.82, 19.271], [3.862, 4.197, 24.67], [5.644, 7.88, 17.601], [5.298, 7.699, 23.14], [0.275, 7.502, 20.981], [4.186, 5.949, 22.857], [9.731, 0.606, 19.201], [1.416, 7.698, 24.613], [0.053, 4.202, 23.14], [2.862, 0.736, 20.785], [1.869, 9.456, 20.59], [9.108, 0.699, 24.661], [9.435, 9.452, 22.844], [5.559, 7.874, 20.855], [3.856, 0.693, 24.663], [1.466, 2.458, 22.656], [9.404, 3.661, 16.969], [0.286, 4.195, 20.966], [3.343, 9.442, 19.032], [4.355, 7.646, 19.234], [5.303, 4.201, 23.144], [5.592, 4.164, 21.05], [1.655, 2.459, 20.542], [0.347, 9.406, 19.292], [4.189, 2.451, 22.856], [1.462, 9.449, 22.654], [9.112, 4.2, 24.664], [5.298, 0.699, 23.138], [8.07, 7.743, 20.724], [9.6, 7.587, 19.318], [1.419, 4.201, 24.618], [8.092, 2.552, 18.682], [9.436, 5.951, 22.854], [2.566, 7.779, 13.638], [10.396, 7.637, 17.385], [1.84, 5.939, 17.25], [5.277, 4.522, 12.434], [2.844, 4.242, 20.806], [10.093, 0.306, 17.142], [4.861, 2.882, 13.273], [5.952, 3.17, 16.481], [0.247, 3.372, 15.549], [3.917, 3.879, 14.654], [0.694, 8.86, 15.082], [9.924, 9.106, 16.391], [2.604, 7.392, 16.337], [10.156, 8.93, 12.529], [3.006, 2.48, 18.988], [1.602, 8.817, 12.248], [1.837, 2.551, 16.099], [8.346, 0.274, 13.389], [5.547, 5.83, 19.183], [8.328, 9.208, 18.614], [3.798, 2.933, 16.263], [7.653, 2.514, 16.763], [0.496, 5.705, 18.915], [2.991, 9.766, 15.457], [6.554, 2.352, 13.817], [6.716, 9.288, 17.118]]}, "structure_after_r2SCAN": {"cell_angstrom": [10.5, 10.5, 30.0], "elements": "O O Si O O Si O Si Si O O O Si O O O O O O O O O O Si O O O O O Si Si O Si Si O O O O Si O O O O Si Si O Si Si Si O O Si Si O Si O O O Si O O O Si O Si O O Si O O O Si O O Hf O O O Hf O Hf O O O O O O Hf O O Hf O O O O O Hf O Hf O Hf O Hf O Hf Hf O Hf Hf Hf O Hf O O Hf O O Hf O Hf O Hf O O O O O O O O Hf Hf O Hf O O O O Hf O Hf O O O O O Sc O O O Ta O Ta O O Ta O O O Sc O O O O Ta Ta O O O Ta", "tags": "10111001000001111011110001100110010111100010001010000010110100100001101012122121121112211211112112221122221222212121212211221221111211122221121211111111111111111111111111", "positions_angstrom": [[6.404, 6.606, 11.024], [4.267, 9.809, 8.938], [2.998, 1.149, 11.82], [0.319, 3.25, 13.686], [0.176, 2.665, 11.096], [1.011, 0.326, 6.891], [6.202, 9.382, 7.018], [8.863, 9.794, 12.163], [4.406, 6.244, 7.36], [1.91, 1.123, 5.79], [3.037, 5.492, 7.751], [6.726, 3.792, 5.33], [10.164, 8.204, 6.778], [1.208, 6.561, 10.053], [8.71, 2.364, 14.997], [2.291, 0.075, 12.724], [8.354, 2.532, 12.109], [7.624, 4.59, 7.748], [2.243, 8.944, 10.43], [4.18, 1.423, 14.763], [4.602, 1.444, 12.067], [2.756, 1.022, 10.243], [8.337, 10.475, 8.009], [10.288, 6.881, 9.32], [7.386, 8.302, 9.057], [2.016, 4.088, 9.522], [7.654, 8.839, 11.627], [5.408, 3.419, 7.612], [9.9, 5.67, 8.314], [2.148, 8.332, 15.18], [4.107, 0.132, 15.75], [10.489, 1.35, 7.597], [3.357, 1.663, 6.316], [2.188, 5.356, 10.532], [8.288, 2.269, 6.677], [1.48, 4.893, 11.927], [3.784, 5.702, 10.725], [2.548, 2.655, 12.379], [7.594, 7.647, 10.529], [9.252, 4.658, 5.826], [2.946, 2.609, 7.598], [0.332, 9.541, 6.165], [5.412, 9.705, 15.797], [2.288, 4.052, 7.926], [7.985, 3.82, 6.358], [8.599, 2.178, 9.312], [9.227, 1.959, 10.834], [4.647, 9.438, 7.397], [2.754, 10.084, 9.468], [0.233, 6.815, 6.144], [1.908, 10.267, 8.116], [6.268, 4.406, 8.602], [8.918, 1.454, 7.915], [4.84, 5.424, 5.994], [1.069, 3.374, 12.262], [10.433, 8.205, 8.393], [4.002, 1.025, 17.154], [6.135, 4.126, 10.168], [7.622, 9.087, 7.672], [9.076, 6.948, 10.411], [4.16, 0.255, 6.544], [5.475, 5.844, 8.568], [8.028, 1.846, 13.552], [4.175, 7.852, 7.15], [10.364, 5.351, 6.782], [8.543, 8.26, 6.619], [1.026, 4.237, 6.925], [5.368, 5.332, 11.038], [7.254, 0.668, 16.896], [4.233, 2.712, 5.4], [9.295, 0.359, 10.99], [5.255, 3.833, 6.016], [7.98, 4.002, 20.798], [6.538, 0.602, 24.729], [6.761, 2.34, 20.632], [6.541, 4.101, 24.739], [1.287, 0.6, 24.729], [8.018, 0.601, 20.629], [2.582, 9.342, 24.36], [8.007, 8.621, 16.045], [6.884, 5.798, 20.642], [9.308, 2.349, 22.97], [5.44, 0.601, 21.114], [3.428, 4.35, 17.406], [2.716, 7.586, 20.961], [8.979, 7.601, 24.781], [6.586, 5.848, 22.777], [4.115, 4.115, 19.491], [5.355, 2.453, 19.215], [6.583, 9.351, 22.772], [1.57, 5.856, 20.712], [0.223, 0.636, 21.116], [2.893, 6.024, 19.079], [5.829, 10.017, 18.91], [6.587, 2.358, 22.775], [8.3, 5.813, 19.111], [9.426, 4.051, 19.326], [1.335, 5.846, 22.777], [2.585, 2.345, 24.363], [6.539, 7.603, 24.73], [6.854, 9.408, 20.614], [0.084, 2.297, 19.21], [7.834, 9.348, 24.356], [4.055, 9.344, 22.97], [-0.079, 0.599, 23.256], [7.835, 2.347, 24.36], [0.693, 5.022, 15.829], [7.835, 5.848, 24.362], [2.583, 5.843, 24.365], [-0.08, 7.598, 23.256], [3.728, 7.595, 24.787], [4.118, 0.728, 19.383], [3.733, 4.094, 24.789], [5.534, 7.787, 17.748], [5.169, 7.596, 23.259], [0.138, 7.394, 21.094], [4.057, 5.846, 22.976], [9.604, 0.505, 19.324], [1.286, 7.595, 24.732], [-0.076, 4.099, 23.26], [2.737, 0.633, 20.912], [1.747, 9.357, 20.71], [8.979, 0.596, 24.78], [9.306, 9.35, 22.964], [5.423, 7.788, 20.967], [3.727, 0.59, 24.783], [1.337, 2.355, 22.776], [9.346, 3.541, 17.063], [0.153, 4.102, 21.082], [3.218, 9.346, 19.155], [4.22, 7.538, 19.353], [5.174, 4.098, 23.263], [5.461, 4.056, 21.164], [1.526, 2.356, 20.672], [0.219, 9.303, 19.413], [4.059, 2.348, 22.976], [1.333, 9.346, 22.773], [8.982, 4.097, 24.783], [5.168, 0.596, 23.257], [7.935, 7.654, 20.833], [9.463, 7.488, 19.434], [1.29, 4.098, 24.738], [7.966, 2.461, 18.769], [9.307, 5.848, 22.973], [2.455, 7.794, 13.726], [10.268, 7.546, 17.502], [1.71, 5.894, 17.346], [5.243, 4.474, 12.44], [2.715, 4.153, 20.932], [9.958, 0.226, 17.27], [4.809, 2.851, 13.308], [5.889, 3.112, 16.577], [0.179, 3.325, 15.596], [3.88, 3.838, 14.708], [0.531, 8.795, 15.194], [9.782, 9.023, 16.521], [2.464, 7.363, 16.428], [10.128, 8.939, 12.548], [2.872, 2.386, 19.134], [1.569, 8.805, 12.263], [1.774, 2.524, 16.141], [8.279, 0.254, 13.397], [5.41, 5.731, 19.318], [8.195, 9.116, 18.72], [3.754, 2.896, 16.318], [7.585, 2.427, 16.833], [0.366, 5.597, 19.018], [2.808, 9.771, 15.546], [6.512, 2.345, 13.861], [6.572, 9.206, 17.219]]}, "run_times": ["melt and quench of 2 cells with the learned potential PET-MAD, 64 runs (170 atoms): 2,195 to 5,505 s each on 4 vCPUs (AMD EPYC, Intel Xeon).", "r²SCAN relaxation, 126 runs (170 atoms): 146 to 971 s each on 16 vCPUs (AMD EPYC, Intel Xeon).", "HSE06 single point, 4 runs (170 atoms): 446 to 531 s each on 16 vCPUs (AMD EPYC)."]}